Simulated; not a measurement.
{"formula": "ZnGe(PO4)2", "space_group": "C2/m", "property": "elastic stiffness", "method": {"name": "r²SCAN, from the stresses under strains of about 1% with the atoms relaxed, at 0 K", "program": "dft", "known_error": "In our tests of r²SCAN on semiconductors and insulators without moments, the bulk modulus was typically 6% from the measured one (167 crystals), and the shear modulus 4%, mostly too high (57)."}, "notes": ["The constants are the independent ones, in Voigt's notation, with x along a and y in the plane of a and b.", "The first three moduli are a polycrystal's, as Hill's means of Reuss's and Voigt's bounds, and they give the sound speeds and the Debye temperature. The hydrostatic bulk modulus is a single crystal's, in the limit of zero pressure. The minimum conductivity is Cahill's estimate of what vibrations alone would carry in the same solid fully disordered, at high temperature, and isn't the crystal's.", "An elastically stable crystal can still have unstable vibrations.", "The remaining notes are on the crystal's structure and ground state.", "The gap in r²SCAN is typically 20 to 30% too narrow, by our tests."], "caution": "Some of these results are doubtful; see the notes after them.", "structure": {"cell": {"a": 7.712, "b": 5.146, "c": 6.493, "beta": 93.41}, "sites": [["Zn", "2a", 0, 0, 0], ["Ge", "2c", 0, 0, 0.5], ["P", "4i", 0.3428, 0, 0.2716], ["O", "4i", 0.2322, 0, 0.4594], ["O", "4i", 0.2429, 0, 0.0668], ["O", "8j", 0.0374, 0.2541, 0.7135]], "relaxed_in": "r²SCAN", "starting_structure": "a calculated one, made by putting other elements into a structure from the Materials Project or the Crystallography Open Database and relaxing it with the learned potential PET-OMat"}, "values": {"bulk_modulus_GPa": 88.1, "shear_modulus_GPa": 66.2, "young_modulus_GPa": 159, "poisson_ratio": 0.2, "elastically_stable": true, "elastic_constants_GPa": {"C11": 194, "C12": 93.3, "C13": 38.4, "C22": 338, "C23": 53.7, "C33": 124, "C44": 56.3, "C55": 77.9, "C66": 77.4, "C15": 46.8, "C25": 23.8, "C35": 50.4, "C46": 16.2}, "density_g_per_cm3": 4.23, "hydrostatic_bulk_modulus_GPa": 62.1, "bulk_modulus_bounds_GPa": [62.1, 114], "shear_modulus_bounds_GPa": [58.7, 73.7], "universal_anisotropy_index": 2.1, "bulk_over_shear_modulus": 1.33, "young_moduli_along_x_y_z_GPa": [147, 280, 86.7], "linear_compressibilities_along_x_y_z_per_TPa": [5.26, 0.58, 10.3], "longitudinal_sound_speed_km_per_s": 6.45, "transverse_sound_speed_km_per_s": 3.95, "mean_sound_speed_km_per_s": 4.36, "debye_temperature_K": 589, "minimum_lattice_thermal_conductivity_W_per_m_K": 1.6}, "ground_state": {"method": "r²SCAN", "program": "dft", "energy_above_hull_meV_per_atom": 23, "magnetic_order": "none"}, "notes_on_the_results": {"notes": ["The crystal is so anisotropic that its polycrystal's bulk modulus, and what follows from that, is only a rough guide."]}, "run_times": {"this_property": ["r²SCAN relaxation in a fixed cell for the elastic constants, 9 runs (12 atoms, 144 k-points): from 7 s (3 steps) to 14 s (5 steps) on 16 vCPUs (AMD EPYC), summing to 94 s."]}}